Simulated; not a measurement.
{"material": "amorphous La₄₁Hf₄₀Al₁₉ oxide", "family": "amorphous high-κ oxides", "design": {"base": "La", "second": "Al", "second_percent": 19, "third": "Hf", "third_percent": 40, "fourth": null, "fourth_percent": 0, "nitrogen": 0}, "nominal_atomic_percent": {"Al": 7.04, "Hf": 14.81, "La": 15.19, "O": 62.96}, "method": "One cell of this glass, which learned potentials quenched from the melt and DFT then relaxed. One cell's values scatter about the glass's. Springs kept the hot anions from pairing. So fast a quench leaves more disorder than a real glass has, and the composition may really crystallise or unmix. VASP then calculated the cells in r²SCAN+rVV10 at one k-point, without spin. A cell counts as relaxed if no force is over 0.15 eV/Å. A learned potential proposes how the ions follow a strain or a field, and directions in which it slides are pinned. That can leave one cell's modulus a fifth too high. The moduli are Voigt's averages, an upper bound. Neighbours are counted within 1.32 times the cation's usual distance to its three nearest anions, and their means are over the cations. The mean bond length averages each kind of bond's median. The formation energy is from the elements' crystals and molecules, whose runs had their own cutoff and k-meshes, with no correction. The electrons' responses are plain r²SCAN's. The spectrum is of independent electrons on a finer mesh, with the empty bands raised by HSE06's shift. Tauc's line is fitted where α is 30,000 to 200,000 per cm, and no gap is given where it ends well below the cells' lowest transitions. The index is at 633 nm, from ε∞ in a finite field, with that spectrum's dispersion.", "check_against_measurements": {"summary": "Against measurements on dense films and bulk glasses of oxides and oxynitrides, this method's mean error, and its root-mean-square error in a change, were: density 1% low and 5% (45 cases); Young's modulus 18% low and 21% (29 cases); index 1% high and 3% (34 cases); dielectric constant κ 3% low and 37% (76 cases); Tauc gap 13% low and 23% (31 cases, and 1 with no value). Over amorphous materials of all sorts, they were 1% high and 2% for 50 bond lengths, and 1% high and 13% for 53 coordination numbers. No formation energy or thermal conductivity was compared.", "properties": {"density": {"bar": "met", "least_change_taken_as_resolved": "12%"}, "Young's modulus": {"bar": "missed, with an error in a change of 21% (23% among films), against a bar of 11% and 64% for predicting no change", "least_change_taken_as_resolved": "26%"}, "refractive index": {"bar": "missed, with an error in a change of 4.1% among films, against a bar of 3.5% and 19% for predicting no change", "least_change_taken_as_resolved": "7%"}, "dielectric constant κ": {"bar": "missed, with an error in a change of 37% (45% among films), against a bar of 15% and 90% for predicting no change", "least_change_taken_as_resolved": "57%"}, "Tauc gap": {"bar": "missed, with an error in a change of 23%, against a bar of 9% and 39% for predicting no change", "least_change_taken_as_resolved": "26%"}, "mean bond length": {"bar": "missed, with an error in a change of 2.7% among films, against a bar of 2% and 22% for predicting no change", "least_change_taken_as_resolved": "4%"}, "mean coordination number": {"bar": "missed, with an error in a change of 13% (15% among films), against a bar of 10% and 69% for predicting no change", "least_change_taken_as_resolved": "17%"}}}, "known_limit": "In the comparison with measurements, five of nine films with much La or Zr had a calculated κ of 1.6 to 1.8 times the measured one, though two of LaLuO₃ had a third too little. So a rise in κ that comes from adding either may not be real.", "atoms_in_the_cell": {"Al": 7, "Hf": 14, "La": 15, "O": 61}, "density_g_per_cm3": 6.807, "youngs_modulus_gpa": 105.456, "mean_coordination": 5.972, "mean_bond_length_angstrom": 2.231, "formation_energy_ev_per_atom": -3.635, "bulk_modulus_gpa": 97.601, "shear_modulus_gpa": 39.948, "failures": [], "structure_from_the_learned_potential": {"cubic_cell_side_angstrom": 11.242, "positions_angstrom": {"Al": [[1.086, 0.552, 3.687], [10.271, 3.145, 10.941], [1.924, 6.482, 5.104], [9.592, 0.242, 2.557], [10.953, 7.997, 7.162], [6.877, 6.891, 2.165], [8.104, 7.477, 8.025]], "Hf": [[9.725, 2.888, 4.401], [3.919, 10.439, 10.518], [8.698, 8.306, 4.637], [4.255, 1.89, 1.35], [4.352, 5.406, 1.288], [6.708, 3.197, 2.73], [4.949, 1.555, 7.874], [1.378, 2.173, 6.691], [7.12, 3.487, 6.343], [5.074, 6.992, 9.134], [9.014, 2.28, 8.375], [1.303, 0.489, 0.637], [3.711, 4.404, 7.129], [0.622, 11.054, 8.739]], "La": [[7.537, 4.909, 10.769], [9.642, 11.114, 5.969], [10.931, 5.041, 7.818], [1.994, 3.884, 3.276], [3.013, 8.674, 2.745], [5.407, 6.957, 5.188], [7.073, 0.859, 10.809], [10.586, 6.116, 2.019], [2.121, 3.511, 10.004], [4.032, 0.865, 4.663], [2.601, 9.479, 6.595], [1.671, 7.567, 10.403], [6.704, 10.461, 3.002], [6.386, 9.929, 7.326], [9.303, 9.053, 11.001]], "O": [[9.857, 0.443, 8.315], [5.271, 5.699, 10.822], [3.103, 1.196, 11.001], [8.573, 10.934, 1.081], [4.968, 8.099, 7.335], [3.144, 7.769, 5.024], [3.581, 5.935, 8.447], [7.955, 9.055, 8.859], [6.174, 2.737, 0.736], [7.776, 3.842, 4.46], [6.98, 1.909, 8.431], [1.343, 6.226, 3.484], [0.867, 6.881, 6.451], [9.799, 7.092, 8.122], [7.59, 7.615, 6.319], [4.678, 9.894, 3.739], [6.988, 8.0, 3.556], [3.224, 3.676, 0.909], [8.677, 2.029, 6.215], [0.134, 0.044, 2.19], [10.982, 3.223, 6.052], [8.511, 1.805, 2.869], [5.056, 6.886, 2.503], [7.421, 10.25, 5.369], [9.685, 4.631, 0.394], [1.781, 4.001, 7.631], [10.179, 8.863, 5.911], [10.9, 3.879, 3.194], [0.84, 0.144, 6.655], [2.774, 6.54, 1.011], [2.5, 9.945, 0.723], [1.526, 1.588, 8.676], [4.739, 3.838, 2.871], [5.854, 1.981, 6.088], [7.025, 6.453, 8.956], [5.342, 0.052, 9.26], [0.046, 10.784, 10.643], [11.038, 7.854, 0.453], [2.57, 10.323, 9.05], [3.417, 2.35, 6.548], [8.451, 4.171, 7.742], [9.413, 6.761, 3.765], [8.685, 2.452, 10.469], [1.771, 1.945, 4.635], [9.158, 10.008, 3.504], [4.308, 11.046, 6.749], [5.614, 1.436, 3.018], [4.401, 8.481, 10.244], [10.57, 1.035, 4.179], [7.911, 7.394, 0.838], [0.454, 2.355, 0.346], [5.222, 0.03, 0.778], [2.003, 10.409, 4.297], [4.368, 3.223, 8.762], [2.951, 5.048, 5.318], [10.669, 3.212, 9.196], [0.577, 9.023, 8.235], [2.575, 1.241, 2.388], [5.637, 4.906, 6.416], [0.939, 5.573, 9.808], [6.967, 5.095, 1.927]]}}, "structure_relaxed_by_dft": {"cubic_cell_side_angstrom": 11.192, "positions_angstrom": {"Al": [[1.095, 0.554, 3.659], [10.235, 3.137, 10.9], [1.891, 6.443, 5.071], [9.563, 0.245, 2.541], [10.901, 7.968, 7.154], [6.838, 6.845, 2.141], [8.051, 7.433, 8.001]], "Hf": [[9.667, 2.902, 4.376], [3.921, 10.386, 10.479], [8.664, 8.269, 4.633], [4.262, 1.883, 1.345], [4.33, 5.371, 1.273], [6.705, 3.167, 2.724], [4.909, 1.572, 7.846], [1.376, 2.176, 6.659], [7.081, 3.475, 6.354], [5.05, 6.962, 9.102], [9.001, 2.278, 8.326], [1.313, 0.494, 0.634], [3.674, 4.421, 7.106], [0.621, 11.005, 8.689]], "La": [[7.471, 4.792, 10.658], [9.606, 11.08, 5.908], [10.871, 5.029, 7.787], [1.991, 3.87, 3.232], [2.948, 8.61, 2.734], [5.374, 6.942, 5.147], [7.068, 0.824, 10.753], [10.518, 6.09, 2.012], [2.109, 3.505, 9.959], [4.026, 0.864, 4.64], [2.594, 9.404, 6.582], [1.682, 7.549, 10.336], [6.672, 10.371, 2.947], [6.35, 9.884, 7.276], [9.261, 8.982, 10.944]], "O": [[9.789, 0.415, 8.265], [5.227, 5.647, 10.747], [3.119, 1.194, 10.946], [8.539, 10.875, 1.078], [4.919, 8.073, 7.305], [3.12, 7.711, 5.007], [3.512, 5.952, 8.424], [7.86, 9.0, 8.849], [6.15, 2.722, 0.701], [7.725, 3.838, 4.454], [6.931, 2.026, 8.382], [1.339, 6.24, 3.432], [0.843, 6.847, 6.417], [9.751, 7.091, 8.138], [7.546, 7.583, 6.298], [4.665, 9.806, 3.743], [6.973, 7.925, 3.539], [3.187, 3.663, 0.921], [8.634, 2.034, 6.188], [0.146, 0.033, 2.177], [10.913, 3.212, 6.032], [8.479, 1.813, 2.841], [5.026, 6.841, 2.5], [7.402, 10.181, 5.325], [9.622, 4.637, 0.343], [1.753, 3.992, 7.588], [10.123, 8.842, 5.923], [10.847, 3.882, 3.165], [0.82, 0.149, 6.615], [2.766, 6.512, 0.992], [2.488, 9.896, 0.716], [1.554, 1.57, 8.64], [4.71, 3.772, 2.853], [5.83, 1.958, 6.06], [6.981, 6.385, 8.902], [5.347, 0.061, 9.212], [0.047, 10.757, 10.592], [11.015, 7.823, 0.471], [2.571, 10.27, 9.014], [3.414, 2.372, 6.517], [8.458, 4.189, 7.718], [9.407, 6.698, 3.825], [8.661, 2.433, 10.421], [1.769, 1.945, 4.614], [9.146, 9.958, 3.491], [4.256, 11.01, 6.743], [5.619, 1.41, 2.996], [4.404, 8.436, 10.239], [10.532, 1.063, 4.133], [7.871, 7.408, 0.846], [0.467, 2.37, 0.379], [5.223, 11.183, 0.791], [1.99, 10.351, 4.275], [4.32, 3.25, 8.736], [2.908, 5.007, 5.275], [10.653, 3.167, 9.157], [0.615, 8.964, 8.217], [2.572, 1.226, 2.379], [5.592, 4.89, 6.4], [0.913, 5.547, 9.765], [6.931, 5.062, 1.904]]}}, "run_times": ["melt and quench on the learned potential PET-MAD-S 1.6 (with VASP's single points, to correct its pressure), 6 runs (97 to 100 atoms): 7,228 to 10,594 s each on 4 vCPUs (AMD EPYC).", "r²SCAN+rVV10 relaxation in VASP, 6 runs (97 to 100 atoms): 462 to 8,307 s each on 16 vCPUs (AMD EPYC, Intel Xeon).", "r²SCAN response to a field in VASP, 4 runs (97 to 100 atoms): 1,168 to 3,442 s each on 16 vCPUs (AMD EPYC, Intel Xeon).", "r²SCAN+rVV10 force constants in VASP, 4 runs (97 to 100 atoms): 682 to 2,400 s each on 16 vCPUs (AMD EPYC, Intel Xeon).", "r²SCAN+rVV10 elastic constants in VASP, 6 runs (97 to 100 atoms): 1,092 to 4,280 s each on 16 vCPUs (AMD EPYC).", "HSE06 levels in VASP, 4 runs (97 to 100 atoms): 270 to 543 s each on 16 vCPUs (AMD EPYC, Intel Xeon).", "r²SCAN optical spectrum in VASP, 4 runs (97 to 100 atoms): 885 to 1,351 s each on 16 vCPUs (AMD EPYC, Intel Xeon)."]}